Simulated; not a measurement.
{"formula": "CuMgPtO4", "space_group": "Imma", "property": "band gap", "method": {"name": "HSE06, without phonons or spin–orbit coupling, but for the values that name the coupling", "program": "dft", "known_error": "In our tests on nine magnetic oxides of copper, HSE06's gap was always wider than the measured one, by 1.4 eV on average."}, "notes": ["Whether the gap is direct is judged in the zone of the magnetic cell, which is twice as large as the crystal's primitive cell and folds its bands.", "Excitations within a partly filled d shell can absorb light far below this gap.", "That is with the moments along c, and is only an estimate, since a magnet's band edges may be other states in the two methods.", "The remaining notes are on the crystal's structure and ground state.", "r²SCAN binds monovalent Cu in oxides too weakly against divalent Cu and the metal, by about 0.1 eV for each Cu atom in our test against measurement. So it makes Cu₂O unstable against CuO and Cu, though the real one is stable.", "r²SCAN can choose the wrong magnetic order, or give one to a crystal that really has none."], "values": {"band_gap_eV": 3.16, "gap_type": "indirect", "least_direct_gap_eV": 3.23, "band_gap_with_spin_orbit_eV": 3.14, "sizes_of_the_largest_moments_within_atomic_spheres_μB": {"Cu": 0.74, "O": 0.13}}, "structure": {"cell": {"a": 5.781, "b": 6.088, "c": 8.937}, "sites": [["Cu", "4c", 0.25, 0.25, 0.25], ["Mg", "4e", 0, 0.25, 0.6591], ["Pt", "4a", 0, 0, 0], ["O", "8h", 0, 0.0328, 0.2256], ["O", "8i", 0.2265, 0.25, 0.9744]], "relaxed_in": "r²SCAN", "starting_structure": "a calculated one from the Alexandria database"}, "ground_state": {"method": "r²SCAN", "program": "dft", "energy_above_hull_meV_per_atom": 46, "band_gap_eV": 1.45, "band_gap_with_spin_orbit_eV": 1.43, "magnetic_order": "antiferromagnetic"}, "notes_on_the_results": {"notes": ["The gap with spin–orbit coupling is HSE06's, less the 0.02 eV that the coupling takes from the gap in r²SCAN on this structure."]}, "run_times": {"this_property": ["HSE06 single point with band energies (28 atoms, 30 k-points, bands at 4 k-points, spin-polarised): 99 s on 16 vCPUs (AMD EPYC)."]}}